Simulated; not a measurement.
{"formula": "CsCeCr2O8", "space_group": "C2/m", "property": "magnetic ordering temperature, exchange couplings and magnons", "method": {"name": "r²SCAN+U (U = 1 eV on Ce and 1 eV on Cr) fit to collinear orders' energies, with a classical Monte Carlo", "program": "The DFT code and UppASD 6.0.2", "known_error": "Our tests had too few crystals with such spins to give its error."}, "notes": ["These values belong to the calculated collinear order, which may well not be the real one, and another order would have others.", "The couplings are from the energies of collinear orders, with the relaxed crystal held. 10 runs were made, in cells of up to 24 atoms. The k-meshes have 48 to 50 points.", "The remaining notes are on the crystal's structure and ground state.", "In our tests on UO₂, CeO₂ and CeF₃, the gap in r²SCAN+U was about 1 to 3 eV too narrow (against the measured gaps in Chen and Kaltsoyannis, J. Phys. Chem. C 126, 11426, 2022; Lukens et al., Chemical Science, 2023; and Itoh et al., Journal of Luminescence, 2009).", "r²SCAN+U can choose the wrong magnetic order, or give one to a crystal that really has none."], "caution": "The crystal's structure or ground state is in some doubt; see the notes after the results.", "values": {"curie_temperature_K": null}, "structure": {"cell": {"a": 9.247, "b": 5.903, "c": 8.916, "beta": 95.28}, "sites": [["Cs", "2a", 0, 0, 0], ["Ce", "2c", 0, 0, 0.5], ["Cr", "4i", 0.3843, 0, 0.7123], ["O", "4i", 0.253, 0, 0.5745], ["O", "4i", 0.3214, 0, 0.8736], ["O", "8j", 0.0155, 0.2698, 0.3036]], "relaxed_in": "r²SCAN+U (U = 1 eV on Ce and 1 eV on Cr)", "starting_structure": "a calculated one from the Alexandria database"}, "ground_state": {"method": "r²SCAN+U", "program": "dft", "energy_above_hull_meV_per_atom": 50, "magnetic_order": "ferromagnetic", "kind_of_order_is_decided_in_this_method": false}, "notes_on_the_results": {"notes": ["Because of the f moments of Ce, none of the figures below is given as a value.", "They are fitted to E = −Σ J e·e over pairs of unit vectors, so a positive J favours parallel spins. There are 3 couplings, out to 8.9 Å, which take in those of longer bonds. Of the couplings, 1 is too small to tell from none, and taken as none. The fit misses the energies by 0.00 meV per spin, where those energies span 0.01 meV per spin. The spins are Ce 1.0 μB, by the orders' net moments. Spin–orbit coupling is left out, and the functional describes the f moments of Ce badly, so what follows may be far from the truth.", "No coupling reaches 0.01 meV, so its spins are as good as free, and there are no values.", "The remaining notes are on the crystal's structure and ground state.", "The magnetic order is undecided, since the lowest states are too close to rank with confidence."]}, "run_times": {"this_property": ["r²SCAN+U single point, 10 runs (24 atoms, spin-polarised): from 50 s (50 k-points) to 3.0 min (48 k-points) on 16 vCPUs, summing to 19 min."]}}